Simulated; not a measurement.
{"material": "amorphous Hf₀.₆Ta₀.₄O₂.₂ on GaN", "family": "amorphous insulators on GaN and silicon carbide", "design": {"channel": "GaN", "host": "Hf", "guest": "Ta", "share": 0.4, "nitrogen": 0}, "what": "one cell of amorphous Hf₀.₆Ta₀.₄O₂.₂", "formula": "Hf18Ta12O66", "method": "Quenched from the melt with the learned potential PET-MAD, which also gave the vibrations, and relaxed with its cell in r²SCAN (our DFT code). The gap with vibrations is from one snapshot, so its difference from the gap at rest is noisy. A gap is at Γ. It passes over one filled level for every 20 anions, and up to as many empty ones that are spread over fewer than ten atoms. The optical permittivity is from r²SCAN in VASP.", "check_against_measurements": {"summary": "Barriers for holes were compared with 18 photoemission values from three groups, mostly of simple oxides on GaN. A change of insulator within one group's values was 0.63 eV off, against 1.03 eV for predicting no change, but among the metal oxides alone it was hardly better than predicting no change. Barriers for electrons failed the same check (1.6 eV off, no better than no change), and oxynitrides, the interface's own dipole and the other properties are unchecked.", "properties": {"barrier for holes": {"bar": "missed, with an error in a change of 0.63 eV, where 0.5 was allowed and predicting no change gives 1.03", "least_change_taken_as_resolved": "0.65 eV"}}, "failed": {"barrier for electrons": "an error in a change of 1.63 eV, against a bar of 0.50 and 1.60 for predicting no change"}}, "known_limit": "Against 12 measured cases on GaN and SiC, ten of this method's conduction edges were within about 0.8 eV, as often high as low. MgO's was about 3 eV too low, and that of an oxide of Al and Ti 1.5 eV too high. So a change in the barrier for electrons between insulators was no better than predicting none.", "caveats": ["By our own rule, a cell is partly crystallised if its cations' strongest Bragg peak is over half a perfect crystal's. Glassy ones have 0.15 to 0.4 of it, and some lie between.", "The hybrid's gaps of these glasses can miss those of real films by about 2 eV either way. Silica's is 9.9 eV against a measured 8.9 (Afanas'ev and Stesmans, 2000), and MgO's barriers on GaN are 2.3 eV for holes and 0.1 for electrons, against a measured 1.2 and 2.8 (Supardan and colleagues, 2019)."], "quench_ps": 14.1, "partly_crystallised": false, "density_g_cm3": 7.596, "optical_permittivity_zz": 3.871, "gap_ev": {"r2scan": 4.096, "hse06": 5.172, "dielectric_dependent_pbe0": 6.02, "dielectric_dependent_pbe0_with_vibrations": 5.961}, "cations": {"Hf": {"anions_around": 6.278, "median_bond_angstrom": 2.103}, "Ta": {"anions_around": 5.417, "median_bond_angstrom": 1.96}}, "largest_force_left_ev_angstrom": 0.058, "structure_from_learned_potential": {"lattice_angstrom": [[11.202, 0.0, 0.0], [0.0, 11.202, 0.0], [0.0, 0.0, 11.202]], "sites_fractional": [["Ta", 0.3196, 0.9325, 0.8586], ["Hf", 0.8073, 0.8258, 0.05], ["O", 0.7779, 0.2498, 0.0715], ["Hf", 0.6177, 0.2891, 0.9996], ["O", 0.2579, 0.2166, 0.0944], ["O", 0.6724, 0.8491, 0.1714], ["O", 0.2283, 0.0612, 0.8004], ["Hf", 0.1186, 0.1442, 0.6843], ["O", 0.9582, 0.708, 0.4626], ["O", 0.1973, 0.0851, 0.2876], ["O", 0.5137, 0.7735, 0.3091], ["O", 0.0705, 0.5892, 0.29], ["Hf", 0.6109, 0.0378, 0.8489], ["O", 0.6391, 0.3239, 0.5924], ["O", 0.6982, 0.0982, 0.2651], ["O", 0.3215, 0.5959, 0.2738], ["O", 0.5147, 0.4721, 0.7114], ["O", 0.2134, 0.474, 0.8232], ["O", 0.889, 0.8671, 0.6557], ["O", 0.3179, 0.4689, 0.0822], ["Hf", 0.944, 0.2499, 0.4777], ["O", 0.9846, 0.0717, 0.7979], ["Ta", 0.8574, 0.9525, 0.7965], ["O", 0.3709, 0.3038, 0.8816], ["Ta", 0.3645, 0.7195, 0.3889], ["O", 0.749, 0.6607, 0.0824], ["Ta", 0.017, 0.7544, 0.2998], ["O", 0.7287, 0.0283, 0.6968], ["O", 0.9513, 0.7697, 0.1518], ["O", 0.9916, 0.5729, 0.8811], ["Hf", 0.1241, 0.2342, 0.2329], ["Ta", 0.1827, 0.5446, 0.1707], ["Ta", 0.8385, 0.1323, 0.183], ["Ta", 0.5371, 0.4749, 0.5294], ["O", 0.8622, 0.9855, 0.1187], ["O", 0.8529, 0.3457, 0.8498], ["O", 0.4565, 0.0392, 0.2423], ["Ta", 0.4041, 0.1174, 0.1091], ["O", 0.0192, 0.5434, 0.6051], ["O", 0.0263, 0.0781, 0.5323], ["O", 0.2946, 0.3339, 0.301], ["Hf", 0.6055, 0.947, 0.3144], ["Hf", 0.4352, 0.4276, 0.2266], ["Ta", 0.1005, 0.6993, 0.58], ["O", 0.8674, 0.4013, 0.4354], ["O", 0.728, 0.8779, 0.8897], ["O", 0.4597, 0.6285, 0.4846], ["Hf", 0.9877, 0.4368, 0.7578], ["O", 0.4864, 0.9152, 0.8752], ["O", 0.7728, 0.629, 0.3348], ["O", 0.7977, 0.1281, 0.4999], ["O", 0.7939, 0.0836, 0.9063], ["O", 0.9472, 0.1824, 0.3035], ["Ta", 0.404, 0.0044, 0.5703], ["Ta", 0.0758, 0.714, 0.9044], ["O", 0.3296, 0.0015, 0.0206], ["O", 0.1245, 0.7109, 0.7444], ["O", 0.341, 0.8897, 0.4434], ["O", 0.2379, 0.2771, 0.6553], ["O", 0.6729, 0.5682, 0.5397], ["O", 0.9524, 0.8331, 0.9086], ["Hf", 0.8471, 0.5555, 0.5051], ["O", 0.1149, 0.281, 0.4184], ["Hf", 0.6853, 0.4017, 0.7648], ["Hf", 0.9275, 0.2048, 0.928], ["O", 0.4917, 0.2873, 0.1319], ["O", 0.9885, 0.9217, 0.3568], ["O", 0.7505, 0.8915, 0.4039], ["O", 0.3527, 0.8959, 0.6856], ["O", 0.8244, 0.4897, 0.6853], ["O", 0.1788, 0.8042, 0.3094], ["O", 0.3624, 0.4218, 0.5478], ["O", 0.5583, 0.9857, 0.4905], ["O", 0.6317, 0.2336, 0.8252], ["O", 0.5437, 0.1116, 0.0053], ["Hf", 0.1612, 0.9678, 0.415], ["Hf", 0.2242, 0.3494, 0.9695], ["Hf", 0.6306, 0.1459, 0.5773], ["O", 0.4502, 0.1779, 0.5053], ["O", 0.9953, 0.2839, 0.6479], ["O", 0.1089, 0.8634, 0.5569], ["O", 0.529, 0.402, 0.3795], ["O", 0.6331, 0.4443, 0.9282], ["O", 0.0011, 0.1832, 0.0897], ["O", 0.2245, 0.8096, 0.9136], ["Hf", 0.3442, 0.4005, 0.7357], ["Hf", 0.2966, 0.2723, 0.4739], ["O", 0.1068, 0.3996, 0.1286], ["Hf", 0.8771, 0.9577, 0.4996], ["O", 0.5568, 0.5516, 0.1883], ["Ta", 0.6613, 0.6737, 0.224], ["O", 0.0815, 0.2875, 0.8674], ["O", 0.1426, 0.6503, 0.0539], ["O", 0.2381, 0.6605, 0.5028], ["O", 0.5055, 0.0759, 0.6989], ["O", 0.2488, 0.0831, 0.5403]]}, "structure_after_r2scan": {"lattice_angstrom": [[11.054, 0.139, -0.348], [0.139, 11.172, 0.186], [-0.348, 0.186, 11.417]], "sites_fractional": [["Ta", 0.3318, 0.9179, 0.8599], ["Hf", 0.7947, 0.8304, 0.0552], ["O", 0.7485, 0.2528, 0.0744], ["Hf", 0.5867, 0.305, 0.9897], ["O", 0.2548, 0.2159, 0.0905], ["O", 0.6657, 0.8511, 0.1768], ["O", 0.2336, 0.0452, 0.7948], ["Hf", 0.1246, 0.1372, 0.6774], ["O", 0.9544, 0.7101, 0.4604], ["O", 0.1909, 0.0894, 0.2893], ["O", 0.5071, 0.7709, 0.3085], ["O", 0.0681, 0.5882, 0.2919], ["Hf", 0.6167, 0.0498, 0.8513], ["O", 0.6437, 0.3204, 0.5987], ["O", 0.696, 0.0927, 0.2694], ["O", 0.3181, 0.5937, 0.2786], ["O", 0.516, 0.468, 0.7076], ["O", 0.2158, 0.4653, 0.8078], ["O", 0.8881, 0.8711, 0.6613], ["O", 0.3127, 0.4772, 0.0854], ["Hf", 0.9403, 0.2491, 0.4725], ["O", 0.9933, 0.0709, 0.7948], ["Ta", 0.8636, 0.9545, 0.7976], ["O", 0.3916, 0.3175, 0.9009], ["Ta", 0.3599, 0.7209, 0.3857], ["O", 0.7322, 0.6655, 0.0833], ["Ta", 0.0149, 0.7552, 0.3037], ["O", 0.7301, 0.0405, 0.7018], ["O", 0.9409, 0.7716, 0.1584], ["O", 0.0116, 0.5685, 0.8767], ["Hf", 0.1138, 0.2402, 0.2314], ["Ta", 0.1755, 0.5418, 0.1769], ["Ta", 0.8232, 0.1379, 0.1792], ["Ta", 0.5342, 0.4713, 0.5333], ["O", 0.8441, 0.9911, 0.1145], ["O", 0.8649, 0.3409, 0.8464], ["O", 0.4523, 0.0351, 0.2384], ["Ta", 0.404, 0.114, 0.1014], ["O", 0.025, 0.5447, 0.6058], ["O", 0.03, 0.08, 0.5267], ["O", 0.2805, 0.344, 0.2976], ["Hf", 0.6069, 0.9436, 0.3201], ["Hf", 0.434, 0.4215, 0.2315], ["Ta", 0.1014, 0.6998, 0.5825], ["O", 0.8609, 0.4056, 0.4408], ["O", 0.7333, 0.8858, 0.8882], ["O", 0.455, 0.6279, 0.4888], ["Hf", 0.9995, 0.4333, 0.7556], ["O", 0.4992, 0.9195, 0.8824], ["O", 0.7679, 0.6291, 0.3342], ["O", 0.8008, 0.1225, 0.4986], ["O", 0.8051, 0.0879, 0.9024], ["O", 0.9354, 0.2009, 0.297], ["Ta", 0.4103, 0.9989, 0.5731], ["Ta", 0.0861, 0.7133, 0.9031], ["O", 0.3308, 0.9966, 0.0134], ["O", 0.1237, 0.7231, 0.743], ["O", 0.3418, 0.8873, 0.4471], ["O", 0.2533, 0.2623, 0.6586], ["O", 0.6695, 0.5645, 0.5358], ["O", 0.9607, 0.8313, 0.9115], ["Hf", 0.8444, 0.5578, 0.507], ["O", 0.111, 0.2812, 0.417], ["Hf", 0.6962, 0.401, 0.7683], ["Hf", 0.9437, 0.1971, 0.924], ["O", 0.4861, 0.2852, 0.138], ["O", 0.9873, 0.9257, 0.3474], ["O", 0.7549, 0.8839, 0.4124], ["O", 0.3664, 0.8891, 0.6888], ["O", 0.8311, 0.4932, 0.6857], ["O", 0.1804, 0.8042, 0.3102], ["O", 0.3556, 0.4208, 0.5495], ["O", 0.5607, 0.9824, 0.4918], ["O", 0.6274, 0.2407, 0.8308], ["O", 0.5404, 0.1156, 0.0023], ["Hf", 0.1639, 0.9679, 0.4111], ["Hf", 0.232, 0.3584, 0.9732], ["Hf", 0.6353, 0.1436, 0.5707], ["O", 0.4498, 0.1759, 0.4989], ["O", 0.0041, 0.2837, 0.6434], ["O", 0.0913, 0.8665, 0.5472], ["O", 0.5196, 0.3945, 0.3892], ["O", 0.6416, 0.4522, 0.9194], ["O", 0.993, 0.1817, 0.0932], ["O", 0.2489, 0.7853, 0.9149], ["Hf", 0.3504, 0.3909, 0.7342], ["Hf", 0.2949, 0.2749, 0.4721], ["O", 0.1015, 0.4022, 0.1187], ["Hf", 0.8924, 0.9487, 0.4989], ["O", 0.5484, 0.5476, 0.1893], ["Ta", 0.6506, 0.6734, 0.2213], ["O", 0.0936, 0.2857, 0.8721], ["O", 0.1335, 0.6592, 0.0658], ["O", 0.236, 0.6674, 0.5058], ["O", 0.5091, 0.0784, 0.6956], ["O", 0.2518, 0.0786, 0.5388]]}, "run_times": ["r²SCAN and HSE06 on the channel's crystal in our DFT code (4 atoms): 11 s on 16 vCPUs (Intel Xeon).", "melt, quench and vibrations of the glass with PET-MAD, 6 runs (96 atoms): 2,324 to 2,488 s each on 4 vCPUs (AMD EPYC).", "r²SCAN relaxation of the glass in our DFT code, 6 runs (96 atoms): 133 to 468 s each on 16 vCPUs (AMD EPYC, Intel Xeon).", "levels of the glass in our DFT code, once with HSE06 and twice with dielectric-dependent PBE0, 6 runs (96 atoms): 323 to 641 s each on 16 vCPUs (AMD EPYC, Intel Xeon).", "melt and quench of the insulator on the channel with PET-MAD, 10 runs (273 atoms): 571 to 1,569 s each on 16 vCPUs (AMD EPYC, Intel Xeon).", "r²SCAN relaxation of the stack in our DFT code, 10 runs (363 atoms): 396 to 597 s each on 16 vCPUs (AMD EPYC, Intel Xeon)."]}